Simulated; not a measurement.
{"formula": "K2PaTaO6", "space_group": "P4mm", "property": "band gap", "method": {"name": "HSE06, without phonons or spin–orbit coupling, but for the values that name the coupling", "program": "dft", "known_error": "In our three tests on gaps that end in an empty f level, HSE06 without spin–orbit coupling lay 0 to 1.1 eV above the measured optical gap."}, "notes": ["The change that spin–orbit coupling makes to the gap is from HSE06 made self-consistent with it.", "The remaining notes are on the crystal's structure and ground state.", "Few compounds of Pa have been made, so a missing competing phase is likelier than usual."], "structure": {"cell": {"a": 5.869, "c": 4.303}, "sites": [["K", "2c", 0.5, 0, 0], ["Pa", "1a", 0, 0, 0.4802], ["Ta", "1b", 0.5, 0.5, 0.5333], ["O", "1a", 0, 0, 0.979], ["O", "1b", 0.5, 0.5, 0.9596], ["O", "4d", 0.2625, 0.2625, 0.4723]], "relaxed_in": "r²SCAN", "starting_structure": "a calculated one from the Alexandria database"}, "values": {"band_gap_eV": 4.94, "gap_type": "indirect, but nearly direct", "valence_top_at": "Z", "conduction_bottom_at": "Γ", "least_direct_gap_eV": 4.96, "least_direct_gap_at": "Γ", "band_gap_with_spin_orbit_eV": 4.77, "gap_type_with_spin_orbit": "indirect", "least_direct_gap_with_spin_orbit_eV": 4.92}, "ground_state": {"method": "r²SCAN", "program": "dft", "energy_above_hull_meV_per_atom": 18, "band_gap_eV": 3.53, "band_gap_with_spin_orbit_eV": 3.27, "magnetic_order": "none"}, "run_times": {"this_property": ["HSE06 single point with band energies, 2 runs (10 atoms): 20 s (36 k-points, bands at 2 k-points) and 57 s (54 k-points, bands at 7 k-points) on 16 vCPUs (Intel Xeon).", "HSE06+SOC single point with band energies (10 atoms, 36 k-points, bands at 2 k-points): 74 s on 16 vCPUs (Intel Xeon).", "Together these used 40 vCPU-minutes."]}}